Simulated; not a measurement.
{"formula": "Na3Sr2SbO6", "space_group": "C2/m", "property": "spin–orbit splittings at the band edges", "method": {"name": "r²SCAN with spin–orbit coupling", "program": "dft", "known_error": "In our tests on 11 semiconductors with no atom heavier than tellurium, r²SCAN's split-off energies were typically 5% under the measured ones (in Carrier and Wei, arXiv:cond-mat/0403409), while its gaps are usually too narrow, and its spin splittings have had only one test against measurement (Sakano et al., arXiv:1205.3005)."}, "notes": ["The bands, and so the gap, were made self-consistent with spin–orbit coupling, with no atom moved.", "The crystal has an inversion, which with time reversal keeps every level twofold, so no band's spins are split.", "Coordinates of k are in the reciprocal axes of the conventional cell.", "The remaining notes are on the crystal's structure and ground state.", "The gap in r²SCAN is typically 20 to 30% too narrow, by our tests."], "values": {"r²SCAN_gap_without_the_coupling_eV": 3.01, "r²SCAN_gap_with_the_coupling_eV": 3.01, "valence_top_at": "zone-boundary point k = (0, 1, 0.5)", "conduction_bottom_at": "Γ", "valence_spin_splitting_meV": 0, "valence_spin_splitting_coefficient_α_eV_Å": 0, "conduction_spin_splitting_meV": 0, "conduction_spin_splitting_coefficient_α_eV_Å": 0}, "structure": {"cell": {"a": 5.994, "b": 10.556, "c": 5.835, "beta": 109.57}, "sites": [["Na", "2a", 0, 0, 0], ["Na", "4g", 0, 0.3565, 0], ["Sr", "4h", 0, 0.1686, 0.5], ["Sb", "2d", 0, 0.5, 0.5], ["O", "4i", 0.2857, 0, 0.7045], ["O", "8j", 0.2063, 0.3633, 0.7168]], "relaxed_in": "r²SCAN", "starting_structure": "a calculated one, made by putting other elements into a structure from the Materials Project or the Crystallography Open Database and relaxing it with the learned potential PET-OMat"}, "ground_state": {"method": "r²SCAN", "program": "dft", "energy_above_hull_meV_per_atom": 15, "magnetic_order": "none"}, "notes_on_the_results": {"notes": ["Without the coupling, neither edge is a threefold level that lies clear of the other bands, so no split-off energy is given."]}, "run_times": {"this_property": ["r²SCAN+SOC single point with band energies (12 atoms, 60 k-points, with a search for the band edges over many further k-points): 19 s on 16 vCPUs (Intel Xeon)."]}}